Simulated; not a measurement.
{"formula": "CsSn5Cl11", "space_group": "C2/m", "property": "orbital make-up of the electronic states", "method": {"name": "r²SCAN+rVV10, with Löwdin's projections of the states", "program": "our DFT code", "known_error": "In our tests on 61 crystals, our DFT code and VASP agreed within 0.05 eV on a centre and 1 point on a share nine times in ten, but another choice of orbitals often changes a share by 10 to 60% of itself, and typically moves a centre by 0.1 eV, or by 0.3 for an early metal's d and 0.7 for a metal's p."}, "notes": ["Our DFT code projects the states on free atoms' orbitals, made orthogonal by Löwdin's method, and our own script averages over energy, so counts and shares are approximate.", "A shell's centre is the mean energy of the middle 80% of its filled states, over all its element's atoms, and its marks are the means around their 10% and 90% points. Its count includes its share of the bonds, so a formally empty shell has one too.", "Energies are from the valence-band top, and states are counted down to −17 eV. A shell may have gaps between its marks, so its centre is a mean and needn't be a level. Weight in a distant band can pull a mark far out, and the centre too.", "The shares of the highest filled and the lowest empty state are means over any states that are degenerate with them. Those within 0.3 eV can differ, since a flatter band nearby can outweigh that state.", "The rest of the states lies in shells that aren't named, such as most elements' outer s, or in no orbital, as between the atoms. Most metals' empty p shells aren't projected on, so their neighbours' counts and shares take in part of that weight.", "The empty d shell of Cs isn't projected on, so the other atoms' shares take in part of that weight.", "These states are calculated without spin–orbit coupling, which would split Cs 5p and Sn 5p.", "The remaining notes are on the crystal's structure and ground state.", "The gap of a halide in r²SCAN+rVV10 is typically 25 to 35% too narrow, by our tests."], "structure": {"cell": {"a": 11.693, "b": 12.98, "c": 7.028, "beta": 109.55}, "sites": [["Cs", "2a", 0, 0, 0], ["Sn", "2b", 0, 0.5, 0], ["Sn", "8j", 0.1916, 0.1738, 0.7059], ["Cl", "2c", 0, 0, 0.5], ["Cl", "4i", 0.3118, 0, 0.618], ["Cl", "8j", 0.1122, 0.233, 0.2977], ["Cl", "8j", 0.1688, 0.3703, 0.8948]], "relaxed_in": "r²SCAN+rVV10", "starting_structure": "a calculated one from the Alexandria database"}, "values": {"filled_shells": {"Cs 5p": {"electrons_per_atom": 6.0, "centre_eV": -7.61, "lower_mark_eV": -7.7, "upper_mark_eV": -7.4}, "Sn 5s": {"electrons_per_atom": 1.9, "centre_eV": -4.68, "lower_mark_eV": -7.7, "upper_mark_eV": -0.4}, "Sn 5p": {"electrons_per_atom": 1.4, "centre_eV": null, "lower_mark_eV": null, "upper_mark_eV": -1.9}, "Cl 3p": {"electrons_per_atom": 5.5, "centre_eV": -2.66, "lower_mark_eV": -4.7, "upper_mark_eV": -1.1}}, "shares_within_0.3_eV_of_the_valence_band_top_percent": {"Cl 3p": 63, "Sn 5s": 33, "Sn 5p": 3, "the rest": 1}, "shares_within_0.3_eV_of_the_conduction_band_bottom_percent": {"Sn 5p": 74, "Cl 3p": 11, "Sn 5s": 3, "the rest": 12}, "shares_of_the_highest_filled_state_percent": {"Cl 3p": 63, "Sn 5s": 33, "Sn 5p": 3, "the rest": 1}, "shares_of_the_lowest_empty_state_percent": {"Sn 5p": 71, "Cl 3p": 10, "Sn 5s": 4, "the rest": 15}}, "ground_state": {"method": "r²SCAN+rVV10", "program": "our DFT code", "energy_above_hull_meV_per_atom": 66, "magnetic_order": "none"}, "notes_on_the_results": {"notes": ["Part of Sn 5p lies far down, among the s bands, which pull its lower mark down to −15.1 eV, and can pull its centre too, which comes out at −5.06 eV, so neither is given as a value.", "The highest energy at which Cs 5p holds most of the states is −7.43 eV, and the next band begins 0.40 eV above that."]}, "run_times": {"this_property": ["Our DFT code, r²SCAN+rVV10 single point with density of states (17 atoms, 36 k-points, 441-point k-mesh for the density of states): 52 s on 16 vCPUs (Intel Xeon)."]}}